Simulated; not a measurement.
{"formula": "Hf2C", "space_group": "P-3m1", "property": "electric field gradients and quadrupole couplings", "method": {"name": "r²SCAN", "program": "dft", "known_error": "In our tests on 74 crystals, 83 quadrupole couplings of various elements lay typically 10% from the measured ones, and within 25% four times in five, though small ones can be far off."}, "notes": ["The gradients are for atoms at rest. Vzz is the tensor's principal value of largest size. A coupling is the size of eQVzz/h, for the isotope's tabulated quadrupole moment Q (Stone, IAEA, INDC(NDS)-0833, 2021).", "Spin–orbit coupling is left out, which can move the gradients at and beside Hf. In our tests it moved some heavy elements' by next to nothing, and Bi's in Bi₂Se₃ by over half."], "caution": "Some of these results are doubtful; see the notes after them.", "values": {"sites": {"Hf": {"Vzz_1e21_V_per_m2": 2.03, "asymmetry": 0.0, "Vzz_axis": "along c", "isotope": "177Hf", "quadrupole_coupling_size_MHz": 165, "highest_NQR_line_MHz": 35.5}, "C": {"Vzz_1e21_V_per_m2": 0.21, "asymmetry": 0.0}}}, "structure": {"cell": {"a": 3.28, "c": 5.302}, "sites": [["Hf", "2d", "1/3", "2/3", 0.2374], ["C", "1a", 0, 0, 0]], "relaxed_in": "r²SCAN", "starting_structure": "a calculated one, made by putting other elements into a structure from the Materials Project or the Crystallography Open Database and relaxing it with the learned potential PET-OMat"}, "ground_state": {"method": "r²SCAN", "program": "dft", "energy_above_hull_meV_per_atom": 47, "magnetic_order": "none"}, "notes_on_the_results": {"notes": ["At C, a coarser mesh of k-points may change the gradient by up to a quarter, or by 0.04 × 10²¹ V/m² where it is small.", "The remaining notes are on the crystal's structure and ground state.", "Another structure of this formula, one built by analogy with a form of Ti₂C, in space group Fd-3m, lies 39 meV per atom below the crystal."]}, "run_times": {"this_property": ["r²SCAN single point with electric field gradients (3 atoms, 24,276 k-points): 18 s on 16 vCPUs (AMD EPYC).", "r²SCAN single point with electric field gradients (3 atoms, 10,000 k-points): 29 s on 4 vCPUs (AMD EPYC).", "Together these used 6.7 vCPU-minutes."]}}